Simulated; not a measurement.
{"series": "Exchange of X in SnX2 with H2O, in the gas", "what_changes": "the ligand X", "about": "These values are gathered from the members' own records, and the series may have further members that aren't given here. A pair of members is compared in the methods that have both. The methods disagree on it if two put it in opposite orders, each by more than any stated margin, and it's otherwise too close to tell if one is within that margin. Signs are counted likewise. A percentage is null where the mean size is within the margin. Agreement between methods doesn't show that they're right.", "quantities": [{"quantity": "the reaction's enthalpy at 298 K, in kJ/mol", "methods_and_checks": ["Single points, in Gaussian bases, on PBE0-D3(BJ) structures, with shared vibrational and spin–orbit terms. CCSD(T) is in a triple-zeta basis, with MP2's correction to quadruple zeta. A member may never have been made. The check that follows covers only the members that are marked as within it. On 30 measured exchange enthalpies (nearly all the mean, per ligand, of replacing all of a centre's halides, methyls or hydrides with HF or water), ωB97M-V is off by a mean of 5 kJ/mol (11%), and passes the marks that were set beforehand."], "members": [{"member": "SnCp2 (X = Cp)", "ωB97M-V": 20.7, "PBE0-D3(BJ)": 31.9, "r²SCAN-D4": 20.6, "ωB97M(2)": 27.7, "CCSD(T)": 28.9}, {"member": "SnCl2 (X = Cl)", "ωB97M-V": 51.2, "PBE0-D3(BJ)": 57.5, "r²SCAN-D4": 50.9, "ωB97M(2)": 47.7, "CCSD(T)": 50.7}, {"member": "Sn(hmds)2 (X = hmds, bis(trimethylsilyl)amido)", "ωB97M-V": -29.3, "PBE0-D3(BJ)": -23.9, "r²SCAN-D4": -37.9, "ωB97M(2)": -31.7}, {"member": "Sn(acac)2 (X = acac, acetylacetonato)", "ωB97M-V": 42.7, "PBE0-D3(BJ)": 33.7, "r²SCAN-D4": 37.0, "ωB97M(2)": 42.5, "CCSD(T)": 44.9}, {"member": "Sn(hfac)2 (X = hfac, hexafluoroacetylacetonato)", "ωB97M-V": 63.6, "PBE0-D3(BJ)": 55.1, "r²SCAN-D4": 58.5, "ωB97M(2)": 62.7}, {"member": "Sn(Me-amd)2 (X = Me-amd, N,N'-dimethylacetamidinato)", "ωB97M-V": 9.1, "PBE0-D3(BJ)": 12.8, "r²SCAN-D4": 9.9, "ωB97M(2)": 12.1, "CCSD(T)": 16.4}, {"member": "Sn(iPr-amd)2 (X = iPr-amd, N,N'-diisopropylacetamidinato)", "ωB97M-V": 11.8, "PBE0-D3(BJ)": 11.3, "r²SCAN-D4": 5.6, "ωB97M(2)": 13.3}, {"member": "Sn(dmap)2 (X = dmap, 1-dimethylamino-2-propoxo)", "ωB97M-V": 46.1, "PBE0-D3(BJ)": 41.6, "r²SCAN-D4": 43.2, "ωB97M(2)": 46.8, "CCSD(T)": 49.6}, {"member": "Sn(dmamp)2 (X = dmamp, 1-dimethylamino-2-methyl-2-propoxo)", "ωB97M-V": 37.1, "PBE0-D3(BJ)": 33.0, "r²SCAN-D4": 33.0, "ωB97M(2)": 37.4}], "agreement": {"margin": 4.0, "all methods": {"on_each_member's_sign": {"agree": 9, "disagree": 0}, "on_each_pair's_order": {"agree": 29, "disagree": 0, "too_close_to_tell": 7}}, "PBE0-D3(BJ) against ωB97M-V": {"on_each_member's_sign": {"agree": 9, "disagree": 0}, "on_each_pair's_order": {"agree": 30, "disagree": 0, "too_close_to_tell": 6}, "mean_difference": 0.0, "mean_absolute_difference_as_percent_of_the_mean_size": 17.1, "mean_absolute_difference_in_changes_between_members_as_percent_of_their_mean_size": 26.0}, "r²SCAN-D4 against ωB97M-V": {"on_each_member's_sign": {"agree": 9, "disagree": 0}, "on_each_pair's_order": {"agree": 33, "disagree": 0, "too_close_to_tell": 3}, "mean_difference": -3.58, "mean_absolute_difference_as_percent_of_the_mean_size": 10.8, "mean_absolute_difference_in_changes_between_members_as_percent_of_their_mean_size": 11.7}, "ωB97M(2) against ωB97M-V": {"on_each_member's_sign": {"agree": 9, "disagree": 0}, "on_each_pair's_order": {"agree": 33, "disagree": 0, "too_close_to_tell": 3}, "mean_difference": 0.611, "mean_absolute_difference_as_percent_of_the_mean_size": 6.3, "mean_absolute_difference_in_changes_between_members_as_percent_of_their_mean_size": 10.9}, "CCSD(T) against ωB97M-V": {"on_each_member's_sign": {"agree": 5, "disagree": 0}, "on_each_pair's_order": {"agree": 8, "disagree": 0, "too_close_to_tell": 2}, "mean_difference": 4.14, "mean_absolute_difference_as_percent_of_the_mean_size": 12.8, "mean_absolute_difference_in_changes_between_members_as_percent_of_their_mean_size": 20.5}}}, {"quantity": "the saddle point's enthalpy over the separate reactants at 298 K, in kJ/mol", "methods_and_checks": ["Single points, in Gaussian bases, on PBE0-D3(BJ) structures, with shared vibrational and spin–orbit terms. CCSD(T) is in a triple-zeta basis, with MP2's correction to quadruple zeta. A member may never have been made. The check that follows covers only the members that are marked as within it. A check on 9 measured activation energies (of β-hydride elimination from alkyls of B, Al and Ga, and of the decay of SiH4, Si2H6 and GeH4) missed its marks, as only 5 gave a saddle in PBE0. With ωB97M-V added for such saddles, 9 of the same cases give one, and ωB97M-V is off by a mean of 10 kJ/mol (6.3%), and most on Si2H6, whose saddle lies under its products. Its changes between like molecules are 83% off, and too few are clear for a verdict. Any complex of the two reactants isn't calculated here. Where a Lewis acid meets a base such as NH3 or H2O, the barrier from their complex can be higher by 100 kJ/mol or more."], "members": [{"member": "SnCp2 (X = Cp)", "ωB97M-V": 45.3, "PBE0-D3(BJ)": 38.8, "r²SCAN-D4": 24.2, "ωB97M(2)": 52.0, "CCSD(T)": 55.6}, {"member": "SnCl2 (X = Cl)", "note": "PBE0-D3(BJ) gave no saddle here that could be followed down to both sides, so for this barrier the structures and vibrations of the saddle and the reactants are ωB97M-V's. In enthalpy the saddle lies below the separate products, so parting those takes more than this barrier.", "ωB97M-V": 24.2, "PBE0-D3(BJ)": 23.8, "r²SCAN-D4": 15.3, "ωB97M(2)": 23.5, "CCSD(T)": 26.3}, {"member": "Sn(hmds)2 (X = hmds, bis(trimethylsilyl)amido)", "note": "The saddle lies below the separate reactants, which first bind to each other.", "ωB97M-V": -16.6, "PBE0-D3(BJ)": -21.2, "r²SCAN-D4": -31.6, "ωB97M(2)": -13.5}, {"member": "Sn(acac)2 (X = acac, acetylacetonato)", "ωB97M-V": 64.0, "PBE0-D3(BJ)": 57.9, "r²SCAN-D4": 58.3, "ωB97M(2)": 66.3, "CCSD(T)": 66.2}, {"member": "Sn(hfac)2 (X = hfac, hexafluoroacetylacetonato)", "note": "In enthalpy the saddle lies below the separate products, so parting those takes more than this barrier.", "ωB97M-V": 38.9, "PBE0-D3(BJ)": 33.9, "r²SCAN-D4": 33.2, "ωB97M(2)": 43.2}, {"member": "Sn(Me-amd)2 (X = Me-amd, N,N'-dimethylacetamidinato)", "note": "The saddle lies below the separate reactants, which first bind to each other. In enthalpy the saddle lies below the separate products, so parting those takes more than this barrier.", "ωB97M-V": -20.8, "PBE0-D3(BJ)": -26.9, "r²SCAN-D4": -32.9, "ωB97M(2)": -18.6, "CCSD(T)": -17.7}, {"member": "Sn(iPr-amd)2 (X = iPr-amd, N,N'-diisopropylacetamidinato)", "note": "PBE0-D3(BJ) gave no saddle here that could be followed down to both sides, so for this barrier the structures and vibrations of the saddle and the reactants are ωB97M-V's. The saddle lies below the separate reactants, which first bind to each other. In enthalpy the saddle lies below the separate products, so parting those takes more than this barrier.", "ωB97M-V": -5.7, "PBE0-D3(BJ)": -8.9, "r²SCAN-D4": -16.9, "ωB97M(2)": -1.5}, {"member": "Sn(dmap)2 (X = dmap, 1-dimethylamino-2-propoxo)", "note": "In enthalpy the saddle lies below the separate products, so parting those takes more than this barrier.", "ωB97M-V": 33.9, "PBE0-D3(BJ)": 29.4, "r²SCAN-D4": 23.3, "ωB97M(2)": 37.3, "CCSD(T)": 37.7}, {"member": "Sn(dmamp)2 (X = dmamp, 1-dimethylamino-2-methyl-2-propoxo)", "note": "In enthalpy the saddle lies below the separate products, so parting those takes more than this barrier.", "ωB97M-V": 36.5, "PBE0-D3(BJ)": 31.6, "r²SCAN-D4": 24.9, "ωB97M(2)": 39.2}], "agreement": {"margin": 4.0, "all methods": {"on_each_member's_sign": {"agree": 8, "disagree": 0, "too_close_to_tell": 1}, "on_each_pair's_order": {"agree": 30, "disagree": 1, "too_close_to_tell": 5}}, "PBE0-D3(BJ) against ωB97M-V": {"on_each_member's_sign": {"agree": 9, "disagree": 0}, "on_each_pair's_order": {"agree": 34, "disagree": 0, "too_close_to_tell": 2}, "mean_difference": -4.59, "mean_absolute_difference_as_percent_of_the_mean_size": 14.4, "mean_absolute_difference_in_changes_between_members_as_percent_of_their_mean_size": 5.9}, "r²SCAN-D4 against ωB97M-V": {"on_each_member's_sign": {"agree": 9, "disagree": 0}, "on_each_pair's_order": {"agree": 30, "disagree": 1, "too_close_to_tell": 5}, "mean_difference": -11.3, "mean_absolute_difference_as_percent_of_the_mean_size": 35.6, "mean_absolute_difference_in_changes_between_members_as_percent_of_their_mean_size": 15.5}, "ωB97M(2) against ωB97M-V": {"on_each_member's_sign": {"agree": 8, "disagree": 0, "too_close_to_tell": 1}, "on_each_pair's_order": {"agree": 34, "disagree": 0, "too_close_to_tell": 2}, "mean_difference": 3.13, "mean_absolute_difference_as_percent_of_the_mean_size": 10.4, "mean_absolute_difference_in_changes_between_members_as_percent_of_their_mean_size": 6.4}, "CCSD(T) against ωB97M-V": {"on_each_member's_sign": {"agree": 5, "disagree": 0}, "on_each_pair's_order": {"agree": 10, "disagree": 0}, "mean_difference": 4.3, "mean_absolute_difference_as_percent_of_the_mean_size": 11.4, "mean_absolute_difference_in_changes_between_members_as_percent_of_their_mean_size": 9.4}}}]}